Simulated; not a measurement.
{"formula": "Ni3CoS4", "space_group": "P-43m", "property": "optical response and colour of a metal", "method": {"name": "r²SCAN", "program": "dft", "known_error": "In our tests on 21 metals, its reflectance near 633 nm missed the measured one by 4 percentage points in the median, but by 19 to 28 in copper, TiN and AuAl₂, and in an earlier test by 38 in VN."}, "notes": ["The spectrum is that of independent particles, without local fields or spin–orbit coupling. The free electrons' damping isn't calculated, but taken as 0.1 eV. The transitions between bands are smeared by 0.1 eV, and their lifetimes, which would smooth peaks and dips, are left out.", "A reflectance is a flat surface's at normal incidence, and the colour is that of its mirror reflection in daylight. They and ε are means over polarisations. The film is free-standing and has that mean ε, and the sunlight is AM1.5G. The sphere is far smaller than the wavelength, and a value for a range is a mean over photon energy. The dip is the lowest clear local minimum from 390 to 750 nm, and its place is only rough.", "These are the figures of the magnetic order that is given, and can change much with that order. The plasma energy and colour can be far off if the moments are false.", "The lowest plasmon is taken as the first energy at which ε₁ rises through zero with an ε₂ under 2, or under 5 if that zero is sharp. The strongest peak of energy loss can lie far higher.", "The remaining notes are on the crystal's structure and ground state.", "Without a U, r²SCAN can turn an insulating sulfide or selenide with moments into a metal, as r²SCAN did GaV₄S₈ in our tests, though most such metals had no gap in HSE06 either.", "r²SCAN can give a metal moments that are too large, or that the real one lacks, and can choose the wrong order."], "structure": {"cell": {"a": 5.086}, "sites": [["Ni", "3c", 0, 0.5, 0.5], ["Co", "1b", 0.5, 0.5, 0.5], ["S", "4e", 0.2523, 0.2523, 0.2523]], "relaxed_in": "r²SCAN", "starting_structure": "a calculated one from the Alexandria database"}, "values": {"unscreened_plasma_energy_of_free_electrons_eV": 2.93, "lowest_plasmon_eV": 3.8, "interband_onset_eV": null, "width_of_clear_window_above_plasmon_eV": 0.67, "reflectance_percent": {"450 nm": 37, "550 nm": 44, "633 nm": 51, "650 nm": 53}, "permittivity_at_633_nm": {"ε1": -3.5, "ε2": 9.0}, "dip_in_reflectance": {"wavelength_nm": 450, "reflectance_percent": 37}, "interband_ε2": {"0.5 eV": 32, "0.75 eV": 23, "1 eV": 25, "1.25 eV": 25, "1.5 eV": 19, "2 eV": 8.6, "3 eV": 6.7, "5 eV": 3.9}, "plasmonic_quality_−ε1/ε2_at_633_nm": 0.39, "colour_CIELAB": {"L*": 73, "a*": 1, "b*": 7, "C*": 7}, "sunlight_absorbed_by_an_opaque_piece_percent": 47, "daylight_through_a_10_nm_film_percent": 45, "absorption_of_a_small_sphere_in_water_um2_per_um3": {"400 to 700 nm": 32, "700 to 1350 nm": 7.5}, "mean_interband_ε2_from_800_to_2500_nm": 24}, "ground_state": {"method": "r²SCAN", "program": "dft", "energy_above_hull_meV_per_atom": 80, "magnetic_order": "ferromagnetic"}, "notes_on_the_results": {"notes": ["The mean ε₁ first rises through zero at 0.77 eV, but with an ε₂ of 25 that is too damped to count as a plasmon. The lowest zero that is sharp, or has little loss, is the plasmon at 3.80 eV.", "Up to 8 eV, the mean ε₂ of the transitions between bands has a local peak of 7.2 at 6.1 eV. It is already over 1 at 0.3 eV, the lowest energy that is looked at, so no onset is given. But it falls under 1 higher up. Counting only energies below 5 eV, it stays there longest from 3.80 eV, and that stretch ends at 4.46 eV. It stays under 1 from the plasmon up to 4.46 eV, which is a clear window of 0.67 eV.", "Between 0.5 and 5 eV, a small sphere of it in water absorbs with its most prominent peak at 3.40 eV, where its cross-section for each volume is 97 μm² per μm³ and ε is −2.1 + 3.1i. The sphere's plasmon needs ε₁ near −3.5 and a small ε₂."]}, "run_times": {"this_property": ["r²SCAN single point with independent-particle optics (8 atoms, 1,024 k-points, 109 bands, k·p interpolation between the k-points, spin-polarised): 2.0 min on 4 vCPUs (AMD EPYC)."]}}